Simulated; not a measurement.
{"formula": "AgAlGeSe4", "space_group": "I-4", "property": "Seebeck coefficient against doping and temperature", "of": {"carriers": "electrons"}, "method": {"name": "Boltzmann equation at a constant relaxation time, on HSE06's bands with spin–orbit coupling, as our own script fitted them to its levels and r²SCAN's", "program": "The DFT code and BoltzTraP2 26.3.1", "known_error": "In our only tests with gaps over 1 eV in r²SCAN, on three oxides and TiCoSb, whose gaps reach 2.2 eV, it fell short of all 14 measured coefficients, typically by a third."}, "notes": ["BoltzTraP2 interpolated the bands from 355 k-points that symmetry leaves distinct, and misses further points near the edges by about 1 meV.", "Each mass is that of one parabolic band with as many electrons and the same conductivity or Seebeck coefficient.", "The values without an axis are for grains of all orientations side by side.", "While one sign of carrier conducts, the coefficient depends on how the relaxation time changes with energy, and not on its length. The second set of values has scattering in proportion to the density of states, which in doped crystals missed measurements by more, nearly always falling short, and sometimes had the wrong sign.", "Doping only moves the Fermi level in the static crystal's bands, which is crude at 10²¹ per cm³. Phonon drag and polarons are left out, and whether the crystal can be so doped or so heated isn't calculated.", "The remaining notes are on the crystal's structure and ground state.", "r²SCAN+rVV10 puts Cu's and Ag's filled d levels too high, so such a compound's gap is typically 0.6 to 1.1 eV too narrow, and can close."], "caution": "Some of these results are doubtful; see the notes after them.", "structure": {"cell": {"a": 5.79, "c": 10.365}, "sites": [["Ag", "2a", 0, 0, 0], ["Al", "2c", 0, 0.5, 0.25], ["Ge", "2b", 0, 0, 0.5], ["Se", "8g", 0.223, 0.2377, 0.6389]], "relaxed_in": "r²SCAN+rVV10", "starting_structure": "a calculated one, made by putting other elements into a structure from the Materials Project or the Crystallography Open Database and relaxing it with the learned potential PET-OMat"}, "values": {"net_doping_per_cm3": [1e+18, 1e+19, 1e+20, 1e+21], "seebeck_coefficient_microvolt_per_K": {"300 K": [-442, -249, -92, -44], "600 K": [-545, -349, -174, -80], "900 K": [-622, -425, -240, -107]}, "seebeck_coefficient_with_scattering_by_density_of_states_microvolt_per_K": {"300 K": [-384, -196, -50, 22], "600 K": [-474, -278, -98, 18], "900 K": [-532, -335, -146, -2]}, "seebeck_coefficient_by_axis_microvolt_per_K": {"a": {"300 K": [-444, -250, -93, -46], "600 K": [-547, -351, -176, -85], "900 K": [-626, -429, -245, -113]}, "c": {"300 K": [-438, -246, -91, -38], "600 K": [-541, -345, -169, -70], "900 K": [-614, -417, -232, -95]}}, "conductivity_over_relaxation_time_1e18_per_ohm_m_s": {"300 K": [0.061, 0.6, 5.5, 35], "600 K": [0.054, 0.54, 5.0, 32], "900 K": [0.044, 0.44, 4.1, 28]}, "conductivity_over_relaxation_time_by_axis_1e18_per_ohm_m_s": {"a": {"300 K": [0.057, 0.57, 5.2, 35], "600 K": [0.051, 0.51, 4.7, 32], "900 K": [0.042, 0.42, 4.0, 28]}, "c": {"300 K": [0.069, 0.68, 6.1, 36], "600 K": [0.06, 0.59, 5.4, 32], "900 K": [0.048, 0.47, 4.4, 27]}}, "fermi_level_above_the_conduction_band_bottom_eV": {"300 K": [-0.07, 0.0, 0.11, 0.34], "600 K": [-0.19, -0.07, 0.08, 0.31], "900 K": [-0.36, -0.18, 0.02, 0.27]}, "conductivity_mass_in_electron_masses": {"300 K": [0.46, 0.47, 0.51, 0.8], "600 K": [0.52, 0.53, 0.57, 0.89], "900 K": [0.64, 0.64, 0.69, 1.0]}, "seebeck_mass_in_electron_masses": {"300 K": [0.67, 0.67, 0.7, 1.5], "600 K": [0.75, 0.75, 0.82, 1.4], "900 K": [0.9, 0.91, 0.97, 1.3]}, "highest_power_factor_over_relaxation_time_1e10_W_per_m_K2_s": {"300 K": 6.7, "600 K": 20, "900 K": 33}, "doping_at_that_power_factor_per_cm3": {"300 K": 1e+21, "600 K": 8e+20, "900 K": 6e+20}, "seebeck_coefficient_at_that_power_factor_microvolt_per_K": {"300 K": -44, "600 K": -86, "900 K": -130}, "with_a_coefficient_of_at_least_100_microvolt_per_K": {"highest_power_factor_over_relaxation_time_1e10_W_per_m_K2_s": {"300 K": 5.0, "600 K": 20}, "doping_at_that_power_factor_per_cm3": {"300 K": 5e+19, "600 K": 5e+20}, "seebeck_coefficient_at_that_power_factor_microvolt_per_K": {"300 K": -133, "600 K": -101}}, "gap_of_these_bands_eV": 2.38}, "ground_state": {"method": "r²SCAN+rVV10", "program": "dft", "energy_above_hull_meV_per_atom": 0, "magnetic_order": "none"}, "notes_on_the_results": {"notes": ["The bands are r²SCAN's, corrected by a fit to HSE06's own levels at 37 k-points. Near the edges the fit misses a point that is left out of it by about 3 meV, on average.", "The bands have a gap of 2.38 eV, against a gap of 1.81 eV in r²SCAN with spin–orbit coupling.", "Within 0.3 eV of their bottom, the conduction bands have minima at the zone-boundary point k = (0, 0, 1) (one valley), at Γ (one valley, 0.01 eV higher) and at the zone-boundary point k = (0.5, 0.5, 0) (2 valleys, 0.21 eV higher). Here k is in the reciprocal axes of the conventional cell. Valleys with a barrier of under 15 meV between them count as one.", "The highest power factor is sought among the dopings of 10¹⁷ to 10²¹ per cm³ that give the coefficient the carriers' own sign, and leave the Fermi level within 0.5 eV of the gap. At 300 K it is still rising at one of those limits. At 300 and 600 K its coefficient is under 100 μV/K in size, so the carriers' own conduction of heat would leave a poor thermoelectric."]}, "run_times": {"this_property": ["r²SCAN single point, 2 runs (7 atoms): 7 s (4×4×4 k-mesh) and 15 s (245 k-points) on 4 vCPUs (AMD EPYC).", "r²SCAN single point with band energies, 2 runs (7 atoms, 4×4×4 k-mesh): 11 s (bands at 22 k-points) and 17 s (bands at 63 k-points) on 4 vCPUs (AMD EPYC).", "r²SCAN+SOC single point with band energies, 5 runs (7 atoms, 4×4×4 k-mesh): from 15 s (bands at 39 k-points) to 32 s (bands at 112 k-points) on 16 vCPUs (AMD EPYC), summing to 2.0 min.", "r²SCAN+SOC single point with band energies, 3 runs (7 atoms, 4×4×4 k-mesh): from 17 s (bands at 6 k-points) to 23 s (bands at 4 k-points) on 4 vCPUs (AMD EPYC), summing to 62 s.", "Gaussian-process model of a hybrid's correction to the bands, 3 runs: 1 to 2 s each on 4 vCPUs (Intel Xeon), summing to 5 s.", "HSE06+SOC single point with band energies, 2 runs (7 atoms, 3×3×3 k-mesh, light settings): 85 s (bands at 13 k-points) and 2.1 min (bands at 18 k-points) on 16 vCPUs (AMD EPYC).", "BoltzTraP2, band interpolation and Boltzmann transport (7 atoms, 12 bands, 355 irreducible k-points): 20 s on 4 vCPUs (Intel Xeon).", "BoltzTraP2, band interpolation and search for valleys (7 atoms, 12 bands, 355 irreducible k-points): 14 s on 4 vCPUs (Intel Xeon).", "Together these used 98 vCPU-minutes."]}}